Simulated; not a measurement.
{"formula": "Ba2MnPd3Sb4", "space_group": "P-4m2", "property": "orbital make-up of the electronic states", "method": {"name": "r²SCAN+rVV10, with Löwdin's projections of the states", "program": "our DFT code", "known_error": "In our tests on 61 crystals, our DFT code and VASP agreed within 0.05 eV on a centre and 1 point on a share nine times in ten, but another choice of orbitals often changes a share by 10 to 60% of itself, and typically moves a centre by 0.1 eV, or by 0.3 for an early metal's d and 0.7 for a metal's p."}, "notes": ["Our DFT code projects the states on free atoms' orbitals, made orthogonal by Löwdin's method, and our own script averages over energy, so counts and shares are approximate.", "A shell's centre is the mean energy of the middle 80% of its filled states, over all its element's atoms, and its marks are the means around their 10% and 90% points. Its count includes its share of the bonds, so a formally empty shell has one too.", "Energies are from the Fermi level, and states are counted down to −12 eV, or −17 for Ba 5p, Sb 5s and Sb 5p. A shell may have gaps between its marks, so its centre is a mean and needn't be a level. Weight in a distant band can pull a mark far out, and the centre too.", "Densities of states are of both spins, and are converged to about 5%, except beside narrow peaks and in dips. Those at the Fermi level are averaged over about 0.1 eV, so beside a steep edge they take in its tail.", "The rest of the states lies in shells that aren't named, such as most elements' outer s, or in no orbital, as between the atoms. Most metals' empty p shells aren't projected on, so their neighbours' counts and shares take in part of that weight.", "The empty d shell of Ba is projected on for the shares, and not for the counts.", "The d shell of Ba is wide enough to take in part of the neighbours' states, so its weight at the Fermi level can be too high.", "These states are calculated without spin–orbit coupling, which would split Ba 5p and Sb 5p.", "The remaining notes are on the crystal's structure and ground state.", "r²SCAN+rVV10 can give a metal moments that are too large, or that the real one lacks, and can choose the wrong order."], "caution": "The crystal's structure or ground state is in some doubt; see the notes after the results.", "structure": {"cell": {"a": 4.713, "c": 11.041}, "sites": [["Ba", "2g", 0, 0.5, 0.2501], ["Mn", "1a", 0, 0, 0], ["Pd", "1b", 0.5, 0.5, 0], ["Pd", "2g", 0, 0.5, 0.6214], ["Sb", "1c", 0.5, 0.5, 0.5], ["Sb", "1d", 0, 0, 0.5], ["Sb", "2g", 0, 0.5, 0.8694]], "relaxed_in": "r²SCAN+rVV10", "starting_structure": "a calculated one from the Alexandria database"}, "values": {"filled_shells": {"Ba 5p": {"electrons_per_atom": 6.0, "centre_eV": -13.49, "lower_mark_eV": -13.7, "upper_mark_eV": -12.6}, "Mn 3d": {"electrons_per_atom": 5.5, "centre_eV": -3.45, "lower_mark_eV": -4.3, "upper_mark_eV": -1.5}, "Pd 4d": {"electrons_per_atom": 9.4, "centre_eV": -3.1, "lower_mark_eV": -4.5, "upper_mark_eV": -1.5}, "Sb 5s": {"electrons_per_atom": 1.7, "centre_eV": -9.46, "lower_mark_eV": -11.0, "upper_mark_eV": -4.2}, "Sb 5p": {"electrons_per_atom": 3.9, "centre_eV": -2.98, "lower_mark_eV": -5.5, "upper_mark_eV": -0.6}}, "states_at_the_fermi_level_per_eV_per_atom": 0.38, "mean_states_per_eV_per_atom_in_ranges_from_the_fermi_level": {"−1.5 to 0 eV": 0.59, "−0.3 to 0 eV": 0.48, "0 to 0.3 eV": 0.28, "0 to 1.5 eV": 0.38}, "shares_at_the_fermi_level_percent": {"Sb 5p": 45, "Pd 4d": 23, "Ba 5d": 14, "Mn 3d": 8, "Sb 5s": 4, "the rest": 6}, "states_at_the_fermi_level_per_eV_per_atom_of_its_element": {"Ba 5d": 0.26, "Mn 3d": 0.3, "Pd 4d": 0.3, "Sb 5s": 0.034, "Sb 5p": 0.43}}, "ground_state": {"method": "r²SCAN+rVV10", "program": "our DFT code", "energy_above_hull_meV_per_atom": 0, "magnetic_order": "antiferromagnetic", "kind_of_order_is_decided_in_this_method": false}, "notes_on_the_results": {"notes": ["Within 1.5 eV of the Fermi level the density of states, per eV and atom and averaged over about 0.1 eV, is highest (0.78) at the lower end of that range. Within 1.5 eV of the Fermi level it is lowest (0.26) at +0.15 eV.", "The remaining notes are on the crystal's structure and ground state.", "The magnetic order is undecided, since the lowest states are too close to rank with confidence."]}, "run_times": {"this_property": ["Our DFT code, r²SCAN+rVV10 single point with density of states, 2 runs (20 atoms, 192 k-points, 588-point k-mesh for the density of states, spin-polarised): 3.0 to 3.2 min each on 16 vCPUs (AMD EPYC).", "Of these, the runs added for the analysis of the shells (methods run: r²SCAN+rVV10) used 51 vCPU-minutes.", "Of these, the runs added for the analysis of the Fermi level (methods run: r²SCAN+rVV10) used 47 vCPU-minutes.", "A calculation may also rest on runs that weren't added for it."]}}